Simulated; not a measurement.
{"formula": "Pd12PtAg3", "space_group": "P4/mmm", "property": "electric field gradients and quadrupole couplings", "method": {"name": "r²SCAN", "program": "our DFT code", "known_error": "These runs use our DFT code's usual PAW data, as the ground state did."}, "notes": ["The gradients are for atoms at rest. Vzz is the tensor's principal value of largest size. A coupling is the size of eQVzz/h, for the isotope's tabulated quadrupole moment Q (Stone, IAEA, INDC(NDS)-0833, 2021). A site's number counts its element's sites in the structure's order.", "Spin–orbit coupling is left out, which can move the gradients at and beside Pt. In our tests it moved some heavy elements' by next to nothing, and Bi's in Bi₂Se₃ by over half.", "We haven't compared a gradient at Pt with measurement, so the known error doesn't cover it.", "The gradients are those of the magnetic state, whose order, uneven filling of the orbitals or slight distortion can give a site a gradient or an asymmetry that the structure's symmetry forbids. Where it makes a site's atoms differ, the largest is given. An NQR line leaves out the hyperfine field of that order, which would split it.", "The remaining notes are on the crystal's structure and ground state.", "The magnetic orders were compared without spin–orbit coupling, which is strong on Pt, and can change which is lowest."], "caution": "Some of these results are doubtful; see the notes after them.", "values": {"sites": {"Pd1": {"Vzz_1e21_V_per_m2": -1.02, "asymmetry": 0.0, "isotope": "105Pd", "quadrupole_coupling_size_MHz": 16.2, "highest_NQR_line_MHz": 4.87}, "Pd2": {"Vzz_1e21_V_per_m2": 2.54, "asymmetry": 0.0, "isotope": "105Pd", "quadrupole_coupling_size_MHz": 40.5, "highest_NQR_line_MHz": 12.2}, "Pd3": {"Vzz_1e21_V_per_m2": 2.07, "asymmetry": 0.0, "isotope": "105Pd", "quadrupole_coupling_size_MHz": 33.0, "highest_NQR_line_MHz": 9.91}, "Pd4": {"Vzz_1e21_V_per_m2": null}, "Pd5": {"Vzz_1e21_V_per_m2": 2.18, "asymmetry": 0.17, "isotope": "105Pd", "quadrupole_coupling_size_MHz": 34.8, "highest_NQR_line_MHz": 10.4}, "Pt": {"Vzz_1e21_V_per_m2": 1.57, "asymmetry": 0.0, "Vzz_axis": "along c"}, "Ag1": {"Vzz_1e21_V_per_m2": 0.1, "asymmetry": 0.0}, "Ag2": {"Vzz_1e21_V_per_m2": 0.5, "asymmetry": 0.0}}}, "structure": {"cell": {"a": 3.943, "c": 15.797}, "sites": [["Pd", "1a", 0, 0, 0], ["Pd", "1b", 0, 0, 0.5], ["Pd", "2g", 0, 0, 0.249], ["Pd", "4i", 0, 0.5, 0.1224], ["Pd", "4i", 0, 0.5, 0.3744], ["Pt", "1c", 0.5, 0.5, 0], ["Ag", "1d", 0.5, 0.5, 0.5], ["Ag", "2h", 0.5, 0.5, 0.2487]], "relaxed_in": "r²SCAN", "starting_structure": "a calculated one from the Alexandria database"}, "ground_state": {"method": "r²SCAN", "program": "our DFT code", "energy_above_hull_meV_per_atom": 15, "magnetic_order": "ferromagnetic", "kind_of_order_is_decided_in_this_method": false}, "notes_on_the_results": {"notes": ["In 10²¹ V/m², Vzz comes out as −0.14 (asymmetry 0.77) at Pd4. That isn't given as a value, since it changes much with the k-points.", "At Pt, a coarser mesh of k-points changes the gradient by 5%.", "By Löwdin's projections in our DFT code, Pt's d orbitals hold 8.97 electrons, and dxy + dx²−y² − (dxz + dyz)/2 − dz² is +0.04, with z along the axis of Vzz. These counts move charge from anions to cations, so they compare only between sites with like neighbours, and to about 0.03 electron. A positive imbalance makes Vzz more positive, but uneven p orbitals, which aren't counted, often outweigh it.", "The gradient at Pd1, Pd2, Pd3, Pd5 and Pt is what is left of large parts that cancel. In our repeats of gradients over 0.3 × 10²¹ V/m² that passed our other checks, our DFT code's and VASP's sizes differed by over a quarter at 3 of 36 sites of Pd.", "At Pd1, Pd2, Pd3, Pd5, Ag1 and Ag2, a coarser mesh of k-points may change the gradient by up to a quarter, or by 0.04 × 10²¹ V/m² where it is small.", "The remaining notes are on the crystal's structure and ground state.", "The magnetic order is undecided, since the lowest states are too close to rank with confidence. DFT often gives a metal weak moments that the real one lacks, so this one's may not be real."]}, "run_times": {"this_property": ["Our DFT code, r²SCAN single point with electric field gradients (16 atoms, 768 k-points, spin-polarised): 79 s on 16 vCPUs (Intel Xeon).", "Our DFT code, r²SCAN single point with electric field gradients on a coarser k-mesh as a check (16 atoms, 392 k-points, spin-polarised): 2.0 min on 4 vCPUs (Intel Xeon).", "Our DFT code, r²SCAN single point (16 atoms, 1,152 k-points, spin-polarised): 3.9 min on 16 vCPUs (Intel Xeon).", "Together these used 92 vCPU-minutes."]}}